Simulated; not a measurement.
{"formula": "Ba2BiSbSe5", "space_group": "Cmc2_1", "property": "plasma frequency and Fermi velocity", "method": {"name": "r²SCAN+rVV10", "program": "The DFT code and BoltzTraP2 26.3.1", "known_error": "In our tests on 28 metals, its plasma frequencies missed the measured ones by 13% in the median and were mostly too high, most of all in the magnets Fe and FeSn, at 1.7 and 2.6 times the measured."}, "caution": "Some of these results are doubtful; see the notes after them.", "values": {"plasma_frequency_eV": null, "rms_fermi_velocity_1e5_m_per_s": null, "resistivity_times_mean_free_path_1e-16_ohm_m2": null}, "structure": {"cell": {"a": 4.45, "b": 18.702, "c": 13.421}, "sites": [["Ba", "4a", 0, 0.105, 0], ["Ba", "4a", 0, 0.1347, 0.3717], ["Bi", "4a", 0, 0.2168, 0.6554], ["Sb", "4a", 0, 0.4586, 0.229], ["Se", "4a", 0, 0.0612, 0.6101], ["Se", "4a", 0, 0.2768, 0.014], ["Se", "4a", 0, 0.3252, 0.3067], ["Se", "4a", 0, 0.3669, 0.6845], ["Se", "4a", 0, 0.4914, 0.9186]], "relaxed_in": "r²SCAN+rVV10", "starting_structure": "a calculated one from the Alexandria database"}, "ground_state": {"method": "r²SCAN+rVV10", "program": "dft", "energy_above_hull_meV_per_atom": 49, "magnetic_order": "none"}, "notes_on_the_results": {"notes": ["BoltzTraP2 interpolated the bands from 504 irreducible k-points. The sums over the Fermi surface are at 300 K, without spin–orbit coupling. The plasma frequency is Drude's, unscreened. All electrons are taken to have one mean free path λ, which isn't calculated. Correlations that make electrons heavier are left out. The figures below failed a check, so they are only a guide, and aren't given as values.", "The plasma frequency is 0.21 eV along c, 0.17 along b and 0.15 along a, with a root mean square of 0.18. The root-mean-square velocity is 1.87 × 10⁵ m/s. On their own k-mesh, these sums have 0.011 states per eV and atom at the Fermi level.", "The resistivity times λ is 2300 × 10⁻¹⁶ Ω m² along c, 3600 along b and 3800 along a, with a harmonic mean of 3100. A product of over 999 isn't given as a value, since it is only rough, and the k-mesh's noise can make it far too low.", "With under 0.02 states per eV and atom at the Fermi level the sums are unsure, since the k-meshes may miss or misjudge such small pockets of carriers. The valence and conduction bands overlap by next to nothing, if at all, so the number of carriers depends strongly on the temperature.", "A plasma frequency under 0.2 eV may be mostly the k-mesh's noise.", "The remaining notes are on the crystal's structure and ground state.", "The ground state's bands, in r²SCAN+rVV10, touch or overlap only slightly, and that functional can close a real gap.", "Spin–orbit coupling takes the ground state's density of states at the Fermi level from 0.02 to 0.10 per eV per atom."]}, "run_times": {"this_property": ["r²SCAN+rVV10 single point with band energies, 7 runs (18 atoms, 81 k-points): from 25 s (bands at 34 k-points) to 2.8 min (bands at 320 k-points) on 16 vCPUs (AMD EPYC), summing to 13 min.", "BoltzTraP2, band interpolation and Boltzmann transport, 4 runs (18 atoms, 3 bands): from 2 s (34 irreducible k-points) to 2 s (504 irreducible k-points) on 4 vCPUs (AMD EPYC), summing to 8 s.", "Together these used 3.5 vCPU-hours."]}}